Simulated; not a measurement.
{"formula": "CeMoO4Br", "space_group": "Pc", "property": "Bader charges", "method": {"name": "r²SCAN+U (U = 1 eV on Ce and 2.7 eV on Mo), with Bader's analysis of the density", "program": "our DFT code", "known_error": "In our tests on over 100 crystals, our DFT code's and VASP's mean charges of an element differed by 0.01 e in the median, and by about 0.3 e at most, in perchlorates, where our DFT code's match a calculation with all the electrons."}, "notes": ["Sites are numbered by element in the order of the structure's list, and are given only where an element's atoms differ by 0.05 e or more.", "A Bader charge is not an oxidation state: in a salt it's usually smaller, and in an alloy it also counts how the atoms share the space.", "Our own script averages the atoms' charges, and gives any maximum of the density on a bond between two like atoms of a non-metal or metalloid to those atoms.", "The remaining notes are on the crystal's structure and ground state.", "In our tests on UO₂, CeO₂ and CeF₃, the gap in r²SCAN+U was about 1 to 3 eV too narrow (against the measured gaps in Chen and Kaltsoyannis, J. Phys. Chem. C 126, 11426, 2022; Lukens et al., Chemical Science, 2023; and Itoh et al., Journal of Luminescence, 2009).", "r²SCAN+U can choose the wrong magnetic order, or give one to a crystal that really has none."], "caution": "The crystal's structure or ground state is in some doubt; see the notes after the results.", "structure": {"cell": {"a": 9.816, "b": 5.876, "c": 7.992, "beta": 90.03}, "sites": [["Ce", "2a", 0, 0.0495, 0], ["Ce", "2a", 0.4381, 0.4497, 0.2486], ["Mo", "2a", 0.5789, 0.0026, 0.0331], ["Mo", "2a", 0.8594, 0.494, 0.783], ["O", "2a", 0.4916, 0.2686, 0.522], ["O", "2a", 0.496, 0.2623, 0.9689], ["O", "2a", 0.5671, 0.063, 0.2499], ["O", "2a", 0.6843, 0.5072, 0.2435], ["O", "2a", 0.754, 0.0143, 0.4959], ["O", "2a", 0.8706, 0.4353, 0.0002], ["O", "2a", 0.943, 0.2317, 0.2725], ["O", "2a", 0.9464, 0.2377, 0.7199], ["Br", "2a", 0.1927, 0.4958, 0.9973], ["Br", "2a", 0.2455, 0.0024, 0.2478]], "relaxed_in": "r²SCAN+U (U = 1 eV on Ce and 2.7 eV on Mo)", "starting_structure": "a measured one from the Crystallography Open Database"}, "values": {"mean_charges_e": {"Ce": 2.22, "Mo": 2.83, "O": -1.09, "Br": -0.7}, "charges_of_unlike_sites_e": {"O1": -1.13, "O2": -1.11, "O3": -1.08, "O4": -1.02, "O5": -1.02, "O6": -1.08, "O7": -1.13, "O8": -1.11}, "mean_basin_volumes_Å3": {"Ce": 18.0, "Mo": 9.8, "O": 14.1, "Br": 31.0}}, "ground_state": {"method": "r²SCAN+U", "program": "our DFT code", "energy_above_hull_meV_per_atom": 0, "magnetic_order": "ferromagnetic", "kind_of_order_is_decided_in_this_method": false}, "notes_on_the_results": {"notes": ["The remaining notes are on the crystal's structure and ground state.", "One compound that might be among its lowest competing phases, CeMo₁₆O₄₄ (space group R-3, with 61 atoms in its primitive cell), went uncalculated, so the energy above the hull may be too low.", "The magnetic order is undecided, since the lowest states are too close to rank with confidence."]}, "run_times": {"this_property": ["Our DFT code, r²SCAN+U single point with Bader charges (28 atoms, 90 k-points, spin-polarised): 3.2 min on 16 vCPUs (AMD EPYC)."]}}